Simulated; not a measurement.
{"formula": "Y2As4O9", "space_group": "P-1", "property": "large polarons", "method": {"name": "r²SCAN, by Fröhlich's model and Feynman's solution of it, from the band masses, the Born charges and the vibrations at Γ", "program": "dft", "known_error": "In our tests on six simple semiconductors and halides, the electrons' coupling lay within 20% of the value that follows from measurements in five (listed by Devreese, arXiv:cond-mat/0004497) and was half of it in CuCl (whose measured phonon we took from memory), and holes, edges of d or f bands and compounds of Pb, Bi or Po weren't tested."}, "notes": ["Spin–orbit coupling is left out. Where an edge is made of the levels of As, other than s levels, it can change that carrier's mass severalfold, and the other values change with the mass.", "Masses are in electron masses, at the polar phonons' energy from each band edge, and α is the Fröhlich coupling. The model leaves out short-range forces, which can trap a carrier whatever its α.", "Here k is in the reciprocal vectors of the cell that is given.", "The remaining notes are on the crystal's structure and ground state.", "The gap in r²SCAN is typically 20 to 30% too narrow, by our tests."], "caution": "Some of these results are doubtful; see the notes after them.", "values": {"electron_frohlich_coupling": null, "electron_polaron_binding_meV": null, "electron_polaron_mass_m_e": null, "hole_frohlich_coupling": null, "hole_polaron_binding_meV": null, "hole_polaron_mass_m_e": null, "mean_longitudinal_polar_phonon_meV": null}, "structure": {"cell": {"a": 6.7, "b": 7.444, "c": 9.613, "alpha": 95.73, "beta": 104.07, "gamma": 104.51}, "sites": [["Y", "2i", 0.2224, 0.0318, 0.409], ["Y", "2i", 0.2565, 0.5594, 0.3813], ["As", "2i", 0.1849, 0.2714, 0.0715], ["As", "2i", 0.2433, 0.4177, 0.7112], ["As", "2i", 0.3077, 0.8525, 0.7047], ["As", "2i", 0.3212, 0.743, 0.0846], ["O", "2i", 0.014, 0.729, 0.3332], ["O", "2i", 0.1001, 0.829, 0.0004], ["O", "2i", 0.1249, 0.6041, 0.645], ["O", "2i", 0.1274, 0.966, 0.6232], ["O", "2i", 0.1774, 0.5156, 0.1223], ["O", "2i", 0.2189, 0.247, 0.2528], ["O", "2i", 0.3427, 0.3743, 0.559], ["O", "2i", 0.3745, 0.8426, 0.2644], ["O", "2i", 0.4103, 0.8296, 0.5505]], "relaxed_in": "r²SCAN", "starting_structure": "a guess, made by putting other elements into another crystal's structure, and relaxing or resizing it with learned potentials"}, "ground_state": {"method": "r²SCAN", "program": "dft", "energy_above_hull_meV_per_atom": 8, "magnetic_order": "none"}, "notes_on_the_results": {"notes": ["A polar vibration is so soft that the coupling depends on small errors in the forces. The lowest polar one lies at 27 cm⁻¹, and its kinetic energy is 49% As and 41% O. Adding (2.5 meV)² to the square of each vibration's energy changes the coupling by more than our limit of 8%.", "ε∞ is 3.83 and ε₀ is 11.8, and 1/ε∞ − 1/ε₀, as a mean over directions, is 0.175. The longitudinal polar modes that screen most lie between 13 and 103 meV. One mean stands for them only roughly. Of all this, only ε∞ counts as a value.", "Electrons, at Γ: the conductivity mass is 1.9, and α uses ⟨√m⟩² = 2.1. Summed over the polar modes, α is 4.88, and with a mean phonon of 46 meV the length √(ħ/2mω) is 6.3 Å. The polaron is bound by 240 meV, and its mass is 9.5. With the band's anisotropy, the coupling is taken to add to the polaron's mass as α = 5.43 would in a round band. By direction and band, the masses run from about 0.99 to 3.7 or more, so one mass stands for them only roughly. None of these numbers for the electrons counts as a value, since they rest on that soft vibration.", "Holes, at the zone-boundary point k = (0.5, 0, 0): the conductivity mass is 1.8, and α uses ⟨√m⟩² = 2.5. Summed over the polar modes, α is 5.11, and with a mean phonon of 48 meV the length √(ħ/2mω) is 5.6 Å. The polaron is bound by 264 meV, and its mass is 84. With the band's anisotropy, the coupling is taken to add to the polaron's mass as α = 8.58 would in a round band. By direction and band, the masses run from about 0.65 to 14 or more, so one mass stands for them only roughly. The polaron's mass is unsure, since at so strong a coupling it rises steeply with any error in α, and the carrier may trap itself. None of these numbers for the holes counts as a value, since they rest on that soft vibration."]}, "run_times": {"this_property": ["r²SCAN DFPT Γ-point phonons, permittivity and Born charges with their ground state (30 atoms, 24 k-points, further k-points of its own for the field's response): 3.4 min on 16 vCPUs (Intel Xeon).", "r²SCAN single point with band energies, 2 runs (30 atoms, 24 k-points, bands at 189 k-points): 42 to 57 s each on 16 vCPUs (Intel Xeon).", "Together these used 80 vCPU-minutes."]}}